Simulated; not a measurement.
{"formula": "Sr2BiScO6", "space_group": "R-3", "property": "orbital make-up of the electronic states", "method": {"name": "r²SCAN, with Löwdin's projections of the states", "program": "our DFT code", "known_error": "In our tests on 61 crystals, our DFT code and VASP agreed within 0.05 eV on a centre and 1 point on a share nine times in ten, but another choice of orbitals often changes a share by 10 to 60% of itself, and typically moves a centre by 0.1 eV, or by 0.3 for an early metal's d and 0.7 for a metal's p."}, "notes": ["Our DFT code projects the states on free atoms' orbitals, made orthogonal by Löwdin's method, and our own script averages over energy, so counts and shares are approximate.", "A shell's centre is the mean energy of the middle 80% of its filled states, over all its element's atoms, and its marks are the means around their 10% and 90% points. Its count includes its share of the bonds, so a formally empty shell has one too.", "What a shell has below the lowest energy that is counted, as in the 2s bands of N, O and F, is left out, so its count can be short.", "Energies are from the valence-band top, and states are counted down to −12 eV, or −17 for Bi 6s. A shell may have gaps between its marks, so its centre is a mean and needn't be a level. Weight in a distant band can pull a mark far out, and the centre too.", "The shares of the highest filled and the lowest empty state are means over any states that are degenerate with them. Those within 0.3 eV can differ, since a flatter band nearby can outweigh that state.", "The rest of the states lies in shells that aren't named, such as most elements' outer s, or in no orbital, as between the atoms. Most metals' empty p shells aren't projected on, so their neighbours' counts and shares take in part of that weight.", "The empty d shell of Sr is projected on for the shares, and not for the counts.", "The d shells of Sr and Sc are wide enough to take in part of the neighbours' states, so their weight in the filled states can be too high.", "These states are calculated without spin–orbit coupling, which would split Bi 6p.", "The remaining notes are on the crystal's structure and ground state.", "The gap in r²SCAN is typically 20 to 30% too narrow, by our tests."], "values": {"filled_shells": {"Bi 6s": {"electrons_per_atom": 0.9, "centre_eV": -8.26, "lower_mark_eV": -8.4, "upper_mark_eV": -8.2}, "Bi 6p": {"electrons_per_atom": 1.1, "centre_eV": -3.71, "lower_mark_eV": -4.1, "upper_mark_eV": -2.8}, "Sc 3d": {"electrons_per_atom": 1.2, "centre_eV": -2.16, "lower_mark_eV": -3.9, "upper_mark_eV": -1.0}, "O 2p": {"electrons_per_atom": 5.1, "centre_eV": -1.48, "lower_mark_eV": -3.7, "upper_mark_eV": -0.3}}, "shares_within_0.3_eV_of_the_valence_band_top_percent": {"O 2p": 95, "Sr 4d": 2, "the rest": 2}, "shares_within_0.3_eV_of_the_conduction_band_bottom_percent": {"O 2p": 41, "Bi 6s": 31, "Sc 3d": 19, "Sr 4d": 1, "the rest": 9}, "shares_of_the_highest_filled_state_percent": {"O 2p": 94, "Sr 4d": 2, "Sc 3d": 2, "Bi 6s": 1, "the rest": 1}, "shares_of_the_lowest_empty_state_percent": {"O 2p": 37, "Bi 6s": 31, "Sc 3d": 23, "Sr 4d": 1, "the rest": 8}}, "structure": {"cell": {"a": 5.833, "c": 14.091}, "sites": [["Sr", "6c", 0, 0, 0.2496], ["Bi", "3a", 0, 0, 0], ["Sc", "3b", 0, 0, 0.5], ["O", "18f", -0.0012, 0.4322, 0.2496]], "relaxed_in": "r²SCAN", "starting_structure": "a calculated one from the Alexandria database"}, "ground_state": {"method": "r²SCAN", "program": "our DFT code", "energy_above_hull_meV_per_atom": 8, "magnetic_order": "none"}, "notes_on_the_results": {"notes": ["The remaining notes are on the crystal's structure and ground state.", "The crystal lies 8 meV per atom above another structure of this formula, one from Alexandria in space group P2_1/c."]}, "run_times": {"this_property": ["Our DFT code, r²SCAN single point with density of states, 2 runs (10 atoms, 6×6×6 k-mesh, 12×12×12 k-mesh for the density of states): 14 to 22 s each on 16 vCPUs (AMD EPYC).", "Of these, the runs added for the analysis of the shells (methods run: r²SCAN) used 3.7 vCPU-minutes.", "Of these, the runs added for the analysis of the band edges (methods run: r²SCAN) used 5.9 vCPU-minutes.", "A calculation may also rest on runs that weren't added for it."]}}